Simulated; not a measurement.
{"formula": "TiVP2", "space_group": "P-3m1", "property": "altermagnetism and spin splitting", "method": {"name": "r²SCAN", "program": "dft", "known_error": "Its classing of a given order agreed with a second analysis for all 137 antiferromagnets in our tests, so it is as sure as the calculated order and structure."}, "notes": ["The remaining notes are on the crystal's structure and ground state.", "r²SCAN can give a metal moments that are too large, or that the real one lacks, and can choose the wrong order."], "caution": "The crystal's structure or ground state is in some doubt; see the notes after the results.", "structure": {"cell": {"a": 3.41, "c": 6.005}, "sites": [["Ti", "1a", 0, 0, 0], ["V", "1b", 0, 0, 0.5], ["P", "2d", "1/3", "2/3", 0.2548]], "relaxed_in": "r²SCAN", "starting_structure": "a calculated one from the Alexandria database"}, "values": {"is_altermagnet": false, "largest_spin_moment_within_a_sphere_μB": 1.42}, "ground_state": {"method": "r²SCAN", "program": "dft", "energy_above_hull_meV_per_atom": 46, "magnetic_order": "antiferromagnetic"}, "notes_on_the_results": {"notes": ["In the calculated order, spins are opposed in 2/3 of the V–V pairs at 3.41 Å. The real crystal's pattern can be another.", "It isn't an altermagnet, since a translation takes one spin's atoms to the other's, which makes the two spins' bands the same at every k-point. None of the orders that were searched is one.", "The remaining notes are on the crystal's structure and ground state.", "In its magnetic order, a distortion strains the crystal by up to 0.2%, which is averaged out in the structure that is given."]}}